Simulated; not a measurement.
{"property": "how strain changes a point defect's energies", "host": "hcp Ti", "formula": "Ti", "defect": "S on a site of Ti", "symbol": "S_Ti", "method": "Plane-wave PAW DFT, in a supercell of 96 sites with 6×6×4 k-points, Methfessel–Paxton smearing of 0.2 eV and the defect's own symmetry, at 0 K and without vibrations, dispersion or spin–orbit coupling. It started on that site and was rattled and relaxed, and no other site was searched. PBEsol relaxed the atoms to 0.005 eV/Å without strain, and to 0.01 at each strain of the series. r²SCAN and RPBE each moved the atoms again, without strain. Each method has its own lattice and elastic constants, and its cutoff's middle is 390 eV in PBEsol, 450 eV in r²SCAN and 390 eV in RPBE. Each relaxed cell was searched for lower electronic states of that symmetry. A strained one starts from the unstrained structure and magnetic order, so another form may come lower under strain. Dipoles come from the stress less the perfect supercell's, averaged over the defect's own symmetry.", "known_error": "On about 4×4×4 k-points the main method (PBEsol, or RPBE in Fe, Co and Ni) missed 63 measured volumes of solutes and vacancies in elemental metals by just over 25% of their mean size on average, with every clear sign right, which narrowly fails a mark that was set beforehand. It was worst in iron and for both vacancies that were checked, whose contractions came out about twice the measured ones. No compound was checked. The series' departures from straight lines depend on the k-mesh, and are unsure.", "definitions": "Strain and stress are positive in tension. The conventional cell's a lies along x and its b in the plane of x and y, and tensors are listed as xx, yy, zz, yz, xz and xy. The elastic dipole is minus the formation energy's slope in the strain, with the atoms' chemical potentials fixed. The relaxation volume is that energy's slope in the pressure, where 1 Å³ is 6.24 meV/GPa. It's the crystal's change of volume at a fixed number of sites. An atom's listed neighbours are only its nearest, and may leave out bonds that are over about a tenth longer. Under biaxial strain the crystal is a film on the named plane with a free face, and under uniaxial stress a bar along the named direction with free sides, both by linear elasticity. Slopes are for the printed orientation under each equivalent plane or direction. The series takes at each sign the one that lowers the energy most, as if the defect could turn.", "notes": ["In this host the slopes under biaxial strain or uniaxial stress may depend on the k-mesh. In three of eight repeats on a finer k-mesh in non-cubic metals, a single defect's slope under biaxial strain or uniaxial stress moved by 12 to 17%, while its volume held.", "In PBEsol a first series tipped the defect into a form that is 0.22 eV lower even without strain, and all its values are for that form."], "host_crystal": {"space_group": "P6_3/mmc", "a_b_c_Å": {"PBEsol": [2.901, 2.901, 4.589], "r²SCAN": [2.935, 2.935, 4.637], "RPBE": [2.967, 2.967, 4.695]}, "volume_per_atom_Å3": {"PBEsol": 16.72, "r²SCAN": 17.3, "RPBE": 17.89}, "bulk_modulus_GPa": {"PBEsol": 120, "r²SCAN": 118, "RPBE": 106}, "elastic_constants_in_PBEsol_GPa": {"C11": 178, "C12": 95, "C13": 82, "C33": 201, "C44": 41, "C66": 41}}, "structure_in_PBEsol": {"point_group_within_0.04_Å": "mm2", "in_words": "One S has 10 Ti at 2.56 to 2.77 Å, and lies 0.40 Å from a site of Ti, which in the perfect crystal has 12 neighbours at a mean 2.87 Å. The host's other largest moves are Ti by 0.55 Å, Ti by 0.55 Å, Ti by 0.35 Å and Ti by 0.35 Å.", "nearest_atoms_Å": ["S 0.00 0.00 0.00", "Ti 0.00 1.82 1.80", "Ti 0.00 1.82 -1.80", "Ti 1.38 -2.15 0.00", "Ti -1.38 -2.15 0.00", "Ti -2.58 0.51 0.00", "Ti 2.58 0.51 0.00", "Ti 1.42 -0.55 2.32", "Ti 1.42 -0.55 -2.32", "Ti -1.42 -0.55 2.32", "Ti -1.42 -0.55 -2.32"]}, "elastic_dipole_eV": {"PBEsol": [-14.4, 7.2, -10.1, 0.0, 0.0, 0.0], "r²SCAN": [-15.6, 8.5, -9.6, 0.0, 0.0, 0.0], "RPBE": [-13.2, 7.6, -8.4, 0.0, 0.0, 0.0]}, "relaxation_volume_Å3": {"PBEsol": -7.6, "r²SCAN": -7.6, "RPBE": -7.1}, "slopes_of_the_formation_energy": {"meV_per_%_of_biaxial_strain": {"(0 0 1)": {"PBEsol": -11, "r²SCAN": -2, "RPBE": -7}}, "meV_per_%_of_strain_under_uniaxial_stress": {"[1 0 0]": {"PBEsol": 151, "r²SCAN": 164, "RPBE": 142}, "[1 1 0], [0 1 0]": {"PBEsol": -80, "r²SCAN": -83, "RPBE": -74}}}, "agreement_of_the_methods": "Each of the defect's volumes and slopes has 3 methods. Of the 4 that aren't close to zero, they agree on every sign, and their range is a median 12% of the largest size.", "series_in_PBEsol": {"hydrostatic_pressure": {"volume_change_%": [-1.5, 0.0, 1.5], "pressure_GPa": [1.85, 0.0, -1.74], "defect": {"change_in_formation_energy_meV": [-87, 0, 82], "mean_distance_from_S_to_its_10_nearest_Ti_Å": [2.648, 2.66, 2.673]}}, "biaxial_strain_on_(0 0 1)": {"strain_%": [-2.0, -1.0, 0.0, 1.0, 2.0], "stress_GPa": [-4.26, -2.1, 0.0, 2.02, 3.93], "volume_change_per_unit_strain": 1.18, "defect": {"change_in_formation_energy_meV": [-11, 2, 0, -23, -76], "mean_distance_from_S_to_its_10_nearest_Ti_Å": [2.654, 2.657, 2.66, 2.662, 2.663]}}, "uniaxial_stress_along_[1 0 0]_unless_another_is_named": {"strain_%": [-1.0, 0.0, 1.0], "stress_GPa": [-1.24, 0.0, 1.11], "volume_change_per_unit_strain": 0.34, "defect": {"direction": ["[1 0 0]", null, "[1 1 0]"], "change_in_formation_energy_meV": [-157, 0, -81], "mean_distance_from_S_to_its_10_nearest_Ti_Å": [2.657, 2.66, 2.66]}}}, "run_times": ["PBEsol relaxation, in the DFT code (96 atoms): 126 s on 32 vCPUs (Intel Xeon).", "PBEsol relaxation and search for lower states of the perfect supercell, in the DFT code (96 atoms): 93 s on 32 vCPUs (AMD EPYC).", "PBEsol relaxation and search for lower states, in the DFT code, 2 runs (96 atoms): 282 to 1,841 s each on 32 vCPUs (Intel Xeon).", "PBEsol relaxations and searches for lower states under strain of the perfect supercell, in the DFT code, 4 runs (96 atoms): 123 to 319 s each on 32 vCPUs (AMD EPYC).", "PBEsol relaxations and searches for lower states under strain, in the DFT code, 6 runs (96 atoms): 559 to 2,431 s each on 32 vCPUs (AMD EPYC, Intel Xeon).", "r²SCAN relaxation and search for lower states of the perfect supercell, in the DFT code (96 atoms): 90 s on 32 vCPUs (AMD EPYC).", "r²SCAN relaxation and search for lower states, in the DFT code (96 atoms): 1,022 s on 32 vCPUs (AMD EPYC).", "RPBE relaxation and search for lower states of the perfect supercell, in the DFT code (96 atoms): 54 s on 32 vCPUs (AMD EPYC).", "RPBE relaxation and search for lower states, in the DFT code (96 atoms): 939 s on 32 vCPUs (Intel Xeon)."]}